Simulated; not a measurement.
{"series": "Competing phases: rutile TiO₂ with n times 1 Zn for Ti and 2 interstitial H, in the lowest arrangement found, stress-free", "what_changes": "the share", "about": "These values are gathered from the members' own records, and the series may have further members that aren't given here. A pair of members is compared in the methods that have both. The methods disagree on it if two put it in opposite orders, each by more than any stated margin, and it's otherwise too close to tell if one is within that margin. Signs are counted likewise. A percentage is null where the mean size is within the margin. Agreement between methods doesn't show that they're right.", "quantities": [{"quantity": "the anatase phase's energy over the rutile one's, in meV per formula unit", "methods_and_checks": [{"for": ["n = 0"], "about": "DFT in VASP at 0 K, in small ordered cells, from structures that the learned potential PET-MAD proposed. Each functional has its own relaxations, but for HSE06, which is on the r²SCAN+rVV10 structures. Of the checks against measurements that bear on such cells, r²SCAN+rVV10 passed none and missed 1, as the members' records say. Every method here puts undoped anatase, brookite and α-PbO₂-type TiO₂ below rutile, though all three are measured to lie above it."}, {"for": ["n = 1 in 16 formula units, Ti₁₅ZnH₂O₃₂", "n = 1 in 8 formula units, Ti₇ZnH₂O₁₆"], "about": "DFT in VASP at 0 K, in small ordered cells, from structures that the learned potential PET-MAD proposed. Each functional has its own relaxations, but for HSE06, which is on the r²SCAN+rVV10 structures. Of the checks against measurements that bear on such cells, r²SCAN+rVV10 passed none and missed 1, as the members' records say. A doped cell is one arrangement in one shape of cell, either of which can decide the sign of a change. Every method here puts undoped anatase, brookite and α-PbO₂-type TiO₂ below rutile, though all three are measured to lie above it."}], "members": [{"member": "n = 0", "r²SCAN+rVV10": -4.3, "PBEsol": -62.8, "LDA": -34.6, "HSE06": -91.3}, {"member": "n = 1 in 16 formula units, Ti₁₅ZnH₂O₃₂", "r²SCAN+rVV10": 25.9, "PBEsol": -29.5, "LDA": -4.1, "HSE06": -56.3}, {"member": "n = 1 in 8 formula units, Ti₇ZnH₂O₁₆", "r²SCAN+rVV10": 38.5, "PBEsol": -16.3, "LDA": 2.5, "HSE06": -32.8}], "agreement": {"margin": 1.5, "all methods": {"on_each_member's_sign": {"agree": 1, "disagree": 2}, "on_each_pair's_order": {"agree": 3, "disagree": 0}}, "PBEsol against r²SCAN+rVV10": {"on_each_member's_sign": {"agree": 1, "disagree": 2}, "on_each_pair's_order": {"agree": 3, "disagree": 0}, "mean_difference": -56.2, "mean_absolute_difference_as_percent_of_the_mean_size": 245.6, "mean_absolute_difference_in_changes_between_members_as_percent_of_their_mean_size": 8.6}, "LDA against r²SCAN+rVV10": {"on_each_member's_sign": {"agree": 2, "disagree": 1}, "on_each_pair's_order": {"agree": 3, "disagree": 0}, "mean_difference": -32.1, "mean_absolute_difference_as_percent_of_the_mean_size": 140.2, "mean_absolute_difference_in_changes_between_members_as_percent_of_their_mean_size": 14.0}, "HSE06 against r²SCAN+rVV10": {"on_each_member's_sign": {"agree": 1, "disagree": 2}, "on_each_pair's_order": {"agree": 3, "disagree": 0}, "mean_difference": -80.2, "mean_absolute_difference_as_percent_of_the_mean_size": 350.1, "mean_absolute_difference_in_changes_between_members_as_percent_of_their_mean_size": 36.7}}}]}